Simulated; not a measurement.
{"material": "amorphous SiO₂/largely crystalline HfO₂ with an oxide layer of 75% Ga and 25% Eu", "family": "dipole layers between amorphous silica and largely crystalline hafnia", "design": {"dopant": "Eu", "codopant": "Ga", "share": 75}, "added_cations_1e14_per_cm2": {"Eu": 1.81, "Ga": 5.44}, "method": "Learned potentials made this structure. NEP89 quenched the two films, and PET-MAD relaxed them, and then, with every mass set to 25 u, melted the middle of the stack at 5000 K, held it at 3200 K for 4.5 ps, cooled it to 1400 K in 9 ps and then to 100 K, and relaxed it. r²SCAN in VASP at 420 eV (PAW, Γ point, dipole correction) then relaxed it for up to 12 steps, towards 0.12 eV/Å. Atoms tagged 0 stayed where the potentials put them, and those tagged 2 moved as one body. A threshold shift is the vacuum step of a blank, which is the same stack with a layer of HfO₂, less this stack's. The learned potential is poor for open 4f shells, so it melted Y in place of Eu, and only the DFT relaxation tells the two apart. There Eu is trivalent, with its 4f electrons held in the core, so their levels are left out of the gap. Our DFT code has no PAW file of Eu, Gd or Yb with 4f in the core, so VASP calculated these cells. The undoped ones are our DFT code's.", "check_against_measurements": "This method missed its check: for six elements, differences between mean shifts were 0.32 V off, where 0.25 was allowed and predicting no change gives 0.44. That supports a large change's direction, and not its size. The other quantities are unchecked. No measured shift was compared for Eu. No measured shift was compared for Ga.", "limits": "There is no silicon channel, gate metal or fixed charge, and the layer was put at the interface by hand. The potentials have no explicit long-range electrostatics. PET-MAD's energies favour large dipoles more than r²SCAN's do, so it probably exaggerates differences between layers. The slab's free faces can set its gap. The melt's height is fixed by an assumed volume for each oxide, which the added thickness mostly repeats.", "note": "This is one small glass. Its step scatters from glass to glass by 0.6 to 1.2 V, depending on the layer, so only the mean of many is a prediction. A state's shares are of its weight inside VASP's PAW spheres, and another division would give other shares.", "zero_of_the_shifts": "The blank only adds HfO₂ to HfO₂, which should shift nothing, yet its vacuum step lies 0.26 ± 0.05 V from that of the stack with no layer, for an unknown cause. So the zero of these shifts is unsure by about that much, and those from the blank were mostly more negative than the measured ones. This layer's mean shift is negative from the blank and positive from the stack with no layer, so the calculation doesn't show which way it moves a threshold.", "threshold_shift_of_all_cells_V": {"mean": -0.096, "standard_error": 0.076, "cells": 128, "mean_from_the_stack_with_no_layer": 0.169}, "r2SCAN": {"vacuum_step_hafnia_less_silica_eV": -1.587, "slab_gap_eV": 3.926, "highest_filled_state_shares": {"O": 0.92, "Si": 0.0, "Hf": 0.05, "Ga": 0.01, "Eu": 0.01}, "lowest_empty_state_shares": {"O": 0.4, "Si": 0.06, "Hf": 0.12, "Ga": 0.36, "Eu": 0.06}, "threshold_shift_V": -0.271, "largest_force_left_eV_per_angstrom": 0.103, "dopants": {"Eu": {"effective_coordination_number": 4.34, "oxygen_bond_angstrom": 2.197, "share_of_its_oxygens_on_Si": 0.44, "share_of_its_oxygens_on_Hf": 0.78}, "Ga": {"effective_coordination_number": 4.06, "oxygen_bond_angstrom": 1.871, "share_of_its_oxygens_on_Si": 0.38, "share_of_its_oxygens_on_Hf": 0.62}}, "Si_O_Si_bridges": 42, "oxygens_on_one_Si": 12, "O_O_bonds": 0}, "structure_from_the_learned_potentials": {"cell_angstrom": [10.5, 10.5, 29.0], "elements": "O O Si O Si O O O O O Si Si O O O O O O O Si O O Si O O O O O Si O O O O Si O Si O Si O O Si O O O Si O O O Si O Si Si Si Si Si O O O O O O O O O Si Si Si Si O Si O Si Hf O O O Hf Hf O O O O O O Hf Hf O O O O O O O O O O O O O O O Hf Hf O O Hf Hf O O Hf Hf O O O Hf O O Hf Hf Hf O Hf O O O O O Hf O O Hf Hf O Hf O O O O Hf Hf O O Hf Hf O O Ga O O Eu Ga O O O O O Eu Ga O Ga Ga Ga O O", "tags": "00010011011110000011101100110101000001010110010010111111110011111000000011221221212122212111122122222211211112222122112211212112221121111212111211111111111111111111", "positions_angstrom": [[3.497, 2.172, 6.394], [4.709, 10.22, 8.72], [0.591, 2.062, 8.755], [7.343, 2.516, 9.29], [2.102, 1.363, 6.404], [1.678, 7.81, 5.296], [0.83, 2.089, 10.35], [0.434, 4.47, 12.727], [9.574, 1.588, 8.412], [8.665, 0.833, 10.826], [7.008, 3.992, 9.845], [6.695, 8.017, 11.142], [5.726, 4.029, 10.869], [1.025, 2.388, 5.738], [9.637, 4.157, 6.486], [4.038, 8.484, 5.948], [7.383, 0.137, 8.363], [5.687, 0.768, 6.554], [6.764, 9.41, 11.961], [4.217, 4.498, 11.172], [10.113, 6.464, 10.567], [10.448, 8.305, 9.029], [4.548, 1.013, 9.684], [8.296, 4.409, 10.687], [1.365, 6.654, 7.676], [8.922, 6.267, 8.107], [7.879, 7.837, 10.033], [2.417, 7.955, 9.942], [2.509, 8.99, 6.054], [8.441, 8.043, 14.178], [2.26, 10.498, 5.528], [3.125, 0.905, 10.443], [4.19, 7.248, 8.324], [8.236, 1.189, 9.231], [9.948, 6.637, 5.761], [6.011, 10.142, 7.695], [7.526, 5.428, 6.067], [3.914, 7.326, 9.877], [5.747, 3.474, 6.468], [7.218, 1.064, 13.064], [4.978, 2.168, 7.008], [5.18, 8.051, 10.578], [9.495, 2.244, 13.177], [4.911, 2.234, 8.651], [9.001, 5.64, 6.615], [4.75, 0.206, 13.302], [5.216, 6.1, 6.428], [1.629, 1.094, 7.952], [8.748, 0.971, 12.462], [0.963, 3.523, 8.115], [3.908, 10.478, 14.697], [9.294, 7.195, 9.408], [5.998, 0.3, 12.29], [2.29, 2.15, 11.06], [7.596, 6.648, 13.722], [3.851, 5.85, 10.43], [10.159, 3.775, 15.572], [2.12, 2.256, 12.656], [6.573, 4.87, 8.521], [2.074, 9.091, 7.606], [0.267, 8.953, 15.28], [5.617, 1.016, 10.906], [9.551, 10.205, 13.175], [3.863, 4.702, 12.738], [9.918, 8.763, 13.869], [6.244, 4.941, 6.914], [4.938, 7.596, 6.956], [1.471, 7.997, 8.602], [6.199, 8.6, 7.228], [1.042, 6.544, 6.077], [1.518, 5.007, 5.793], [0.704, 3.779, 6.513], [9.697, 9.302, 19.612], [4.799, 3.354, 15.975], [6.336, 6.441, 21.889], [9.836, 3.918, 21.699], [6.264, 4.58, 16.17], [8.086, 5.326, 22.181], [8.082, 9.205, 23.635], [2.855, 1.114, 15.2], [6.336, 3.917, 21.697], [8.358, 7.743, 19.416], [2.835, 6.44, 21.891], [6.546, 9.012, 17.635], [4.585, 5.327, 22.181], [1.084, 0.078, 22.167], [8.089, 6.766, 23.701], [8.05, 5.083, 20.013], [9.835, 1.198, 21.881], [0.476, 7.692, 19.258], [7.978, 10.275, 20.056], [0.127, 1.502, 16.527], [4.428, 5.166, 20.07], [4.583, 9.206, 23.639], [4.586, 6.765, 23.704], [6.666, 6.196, 14.937], [6.333, 9.169, 21.686], [4.584, 3.952, 23.65], [9.836, 6.443, 21.879], [4.583, 1.51, 23.696], [9.836, 9.172, 21.684], [6.336, 7.916, 23.272], [6.203, 4.308, 19.4], [4.785, 10.338, 20.025], [2.835, 9.167, 21.685], [0.916, 8.066, 17.202], [9.734, 6.093, 19.135], [0.876, 5.097, 20.106], [4.65, 7.864, 19.611], [1.084, 5.326, 22.18], [9.836, 7.914, 23.266], [1.086, 3.952, 23.652], [1.085, 1.51, 23.698], [1.406, 2.466, 19.894], [2.835, 7.915, 23.272], [2.834, 1.193, 21.88], [10.494, 9.775, 17.815], [1.213, 4.849, 16.549], [9.835, 2.659, 23.279], [6.335, 2.659, 23.278], [4.566, 2.893, 18.818], [0.982, 1.152, 18.302], [8.084, 3.952, 23.654], [9.552, 1.871, 18.929], [2.834, 3.916, 21.696], [5.629, 5.661, 17.875], [7.182, 3.611, 17.798], [4.584, 0.077, 22.165], [1.08, 6.765, 23.701], [6.335, 1.193, 21.883], [3.953, 1.908, 17.006], [2.826, 3.856, 19.452], [8.085, 1.51, 23.7], [3.129, 9.398, 19.516], [1.134, 10.276, 20.035], [7.937, 1.007, 16.539], [10.084, 4.224, 18.155], [1.084, 9.205, 23.638], [8.905, 2.605, 17.008], [8.085, 0.08, 22.166], [2.665, 5.343, 18.024], [2.808, 8.091, 17.919], [6.464, 8.914, 19.541], [2.835, 2.659, 23.275], [1.785, 6.681, 15.672], [3.12, 3.448, 10.578], [9.056, 3.855, 14.095], [2.889, 0.383, 18.093], [7.697, 3.526, 15.279], [0.942, 2.017, 14.622], [4.037, 6.558, 18.474], [6.824, 6.913, 12.324], [2.201, 2.892, 17.495], [2.085, 3.952, 14.964], [10.263, 6.43, 17.165], [0.53, 7.907, 13.049], [7.02, 9.874, 15.855], [9.665, 5.14, 11.615], [8.672, 5.48, 13.302], [2.192, 4.197, 13.162], [1.816, 7.954, 14.365], [10.25, 3.329, 19.894], [3.243, 9.02, 14.533], [4.986, 0.221, 15.913]]}, "structure_after_r2SCAN": {"cell_angstrom": [10.5, 10.5, 29.0], "elements": "O O Si O Si O O O O O Si Si O O O O O O O Si O O Si O O O O O Si O O O O Si O Si O Si O O Si O O O Si O O O Si O Si Si Si Si Si O O O O O O O O O Si Si Si Si O Si O Si Hf O O O Hf Hf O O O O O O Hf Hf O O O O O O O O O O O O O O O Hf Hf O O Hf Hf O O Hf Hf O O O Hf O O Hf Hf Hf O Hf O O O O O Hf O O Hf Hf O Hf O O O O Hf Hf O O Hf Hf O O Ga O O Eu Ga O O O O O Eu Ga O Ga Ga Ga O O", "tags": "00010011011110000011101100110101000001010110010010111111110011111000000011221221212122212111122122222211211112222122112211212112221121111212111211111111111111111111", "positions_angstrom": [[3.497, 2.172, 6.394], [4.709, 10.22, 8.72], [0.591, 2.062, 8.755], [7.346, 2.511, 9.349], [2.102, 1.363, 6.404], [1.678, 7.81, 5.296], [0.827, 2.092, 10.344], [0.462, 4.329, 12.7], [9.574, 1.588, 8.412], [8.654, 0.692, 10.769], [7.007, 4.004, 9.854], [6.707, 7.902, 11.129], [5.718, 4.047, 10.865], [1.025, 2.388, 5.738], [9.637, 4.157, 6.486], [4.038, 8.484, 5.948], [7.383, 0.137, 8.363], [5.687, 0.768, 6.554], [6.801, 9.308, 11.919], [4.199, 4.482, 11.171], [10.218, 6.363, 10.486], [10.448, 8.305, 9.029], [4.549, 1.006, 9.674], [8.292, 4.454, 10.677], [1.365, 6.654, 7.676], [8.922, 6.267, 8.107], [7.929, 7.737, 10.074], [2.422, 7.966, 9.939], [2.509, 8.99, 6.054], [8.383, 7.849, 14.12], [2.26, 10.498, 5.528], [3.108, 0.862, 10.378], [4.19, 7.248, 8.324], [8.236, 1.189, 9.231], [9.948, 6.637, 5.761], [6.011, 10.142, 7.695], [7.526, 5.428, 6.067], [3.902, 7.302, 9.874], [5.747, 3.474, 6.468], [7.191, 0.936, 13.025], [4.978, 2.168, 7.008], [5.201, 7.981, 10.557], [9.471, 2.09, 13.005], [4.911, 2.234, 8.651], [9.001, 5.64, 6.615], [4.736, -0.062, 13.241], [5.216, 6.1, 6.428], [1.629, 1.094, 7.952], [8.702, 0.799, 12.394], [0.963, 3.523, 8.115], [3.826, 10.106, 14.573], [9.34, 7.15, 9.409], [5.98, 0.166, 12.253], [2.304, 2.107, 11.01], [7.551, 6.434, 13.677], [3.788, 5.836, 10.45], [10.082, 3.43, 15.454], [2.19, 2.13, 12.604], [6.573, 4.87, 8.521], [2.074, 9.091, 7.606], [0.26, 8.672, 15.157], [5.594, 0.962, 10.917], [9.518, 10.039, 13.135], [3.846, 4.641, 12.746], [9.862, 8.557, 13.773], [6.244, 4.941, 6.914], [4.938, 7.596, 6.956], [1.471, 7.997, 8.602], [6.199, 8.6, 7.228], [1.042, 6.544, 6.077], [1.518, 5.007, 5.793], [0.704, 3.779, 6.513], [9.574, 8.856, 19.436], [4.731, 2.918, 15.833], [6.211, 5.968, 21.693], [9.711, 3.445, 21.504], [6.152, 4.2, 15.995], [7.96, 4.853, 21.986], [7.956, 8.732, 23.439], [2.743, 0.704, 15.062], [6.211, 3.444, 21.502], [8.227, 7.294, 19.241], [2.71, 5.967, 21.695], [6.452, 8.601, 17.478], [4.46, 4.854, 21.985], [0.959, -0.395, 21.971], [7.964, 6.293, 23.506], [7.926, 4.629, 19.835], [9.71, 0.724, 21.685], [0.338, 7.265, 19.087], [7.853, 9.816, 19.878], [-0.012, 1.127, 16.38], [4.307, 4.723, 19.888], [4.458, 8.733, 23.443], [4.46, 6.292, 23.509], [6.626, 5.913, 14.869], [6.207, 8.696, 21.49], [4.458, 3.479, 23.455], [9.71, 5.97, 21.684], [4.458, 1.037, 23.5], [9.71, 8.699, 21.488], [6.211, 7.442, 23.076], [6.069, 3.867, 19.208], [4.663, 9.896, 19.848], [2.71, 8.694, 21.489], [0.789, 7.665, 17.047], [9.608, 5.667, 18.98], [0.773, 4.658, 19.927], [4.535, 7.443, 19.422], [0.959, 4.853, 21.984], [9.71, 7.441, 23.071], [0.961, 3.479, 23.456], [0.96, 1.036, 23.502], [1.274, 2.022, 19.721], [2.71, 7.442, 23.076], [2.709, 0.72, 21.684], [10.345, 9.355, 17.648], [1.094, 4.482, 16.429], [9.71, 2.186, 23.084], [6.21, 2.186, 23.082], [4.45, 2.462, 18.658], [0.846, 0.727, 18.13], [7.959, 3.479, 23.458], [9.404, 1.451, 18.732], [2.708, 3.443, 21.5], [5.494, 5.232, 17.7], [7.062, 3.24, 17.6], [4.458, -0.396, 21.97], [0.955, 6.292, 23.506], [6.21, 0.72, 21.688], [3.836, 1.505, 16.869], [2.689, 3.417, 19.285], [7.96, 1.037, 23.504], [3.01, 8.985, 19.335], [1.0, 9.832, 19.852], [7.799, 0.675, 16.337], [9.949, 3.823, 17.998], [0.958, 8.732, 23.442], [8.787, 2.243, 16.831], [7.96, -0.393, 21.97], [2.525, 4.933, 17.885], [2.666, 7.678, 17.76], [6.358, 8.456, 19.37], [2.71, 2.186, 23.08], [1.643, 6.321, 15.508], [3.137, 3.411, 10.553], [9.01, 3.652, 13.966], [2.747, -0.032, 17.932], [7.625, 3.236, 15.1], [0.846, 1.669, 14.458], [3.907, 6.134, 18.306], [6.776, 6.78, 12.301], [2.087, 2.472, 17.362], [2.053, 3.612, 14.933], [10.135, 6.04, 17.012], [0.417, 7.683, 12.902], [6.912, 9.47, 15.652], [9.746, 5.08, 11.582], [8.688, 5.335, 13.261], [2.213, 4.002, 13.173], [1.732, 7.617, 14.215], [10.114, 2.888, 19.712], [3.214, 8.638, 14.296], [4.845, -0.176, 15.839]]}, "run_times": ["melt and quench of 2 cells with the learned potential PET-MAD, 64 runs (164 atoms): 3,142 to 5,667 s each on 4 vCPUs (AMD EPYC).", "r²SCAN relaxation in VASP, 128 runs (164 atoms): 1,102 to 7,473 s each on 16 vCPUs (AMD EPYC, Intel Xeon).", "HSE06 single point in VASP, 4 runs (164 atoms): 1,458 to 1,995 s each on 16 vCPUs (AMD EPYC, Intel Xeon)."]}